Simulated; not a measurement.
{"formula": "BaSr4Mo5O15", "space_group": "P4/mmm", "property": "magnetic ground state among collinear orders", "method": {"name": "r²SCAN+U (U = 2.7 eV on Mo)", "program": "dft", "known_error": "On oxides and halides with a U in our tests, it told rightly whether a magnet has a net moment or is an antiferromagnet in 158 of 184, missed measured ordered moments by 0.3 μB on average, and gave an order to 10 of 11 that really have none. Its competing phases and elements may have used any of our builds. Put on one zero, their energies agreed within 0.13 meV per atom in nine of ten, but about one magnetic run in fifty ended in another state."}, "notes": ["The moments are spins alone, and a site's is that within a sphere whose radius is about 0.4 of its atom's shortest bond. That holds only a third to three quarters of a 4d or 5d ion's spin.", "A label such as Mo1 counts that element's sites, in the structure's order."], "caution": "Some of these results are doubtful; see the notes after them.", "values": {"magnetic_order": "antiferromagnetic", "kind_of_order_is_decided_in_this_method": false, "net_moment_μB_per_formula_unit": 0.0, "site_moments_μB": {"Mo1": [1.27, -1.27], "Mo2": [1.2, -1.2], "Mo3": [0.7, -0.7], "O3": [0.07, -0.07], "O4": [0.07, -0.07]}, "list_of_orders": [{"order": "the ground state's order (spins opposed in none of the Mo1–Mo3 pairs at 3.94 Å, none of the Mo2–Mo3 pairs at 3.98 Å, all of the Mo1–Mo1 pairs at 4.05 Å, all of the Mo2–Mo2 pairs at 4.05 Å, all of the Mo3–Mo3 pairs at 4.05 Å and all of the Mo2–Mo2 pairs at 4.13 Å)", "energy_meV_per_magnetic_atom": -101}, {"order": "spins opposed in none of the Mo1–Mo3 pairs at 3.94 Å, none of the Mo2–Mo3 pairs at 3.98 Å, all of the Mo1–Mo1 pairs at 4.05 Å, all of the Mo2–Mo2 pairs at 4.05 Å, all of the Mo3–Mo3 pairs at 4.05 Å and none of the Mo2–Mo2 pairs at 4.13 Å", "energy_meV_per_magnetic_atom": -91}, {"order": "spins opposed in none of the Mo1–Mo3 pairs at 3.94 Å, none of the Mo2–Mo3 pairs at 3.98 Å, half of the Mo1–Mo1 pairs at 4.05 Å, half of the Mo2–Mo2 pairs at 4.05 Å, half of the Mo3–Mo3 pairs at 4.05 Å and all of the Mo2–Mo2 pairs at 4.13 Å", "energy_meV_per_magnetic_atom": -90}, {"order": "spins opposed in all of the Mo1–Mo3 pairs at 3.94 Å, all of the Mo2–Mo3 pairs at 3.98 Å, all of the Mo1–Mo1 pairs at 4.05 Å, all of the Mo2–Mo2 pairs at 4.05 Å, all of the Mo3–Mo3 pairs at 4.05 Å and all of the Mo2–Mo2 pairs at 4.13 Å", "energy_meV_per_magnetic_atom": -10.3}, {"order": "parallel spins", "energy_meV_per_magnetic_atom": 0}]}, "structure": {"cell": {"a": 4.054, "c": 19.849}, "sites": [["Ba", "1a", 0, 0, 0], ["Sr", "2g", 0, 0, 0.2012], ["Sr", "2g", 0, 0, 0.4044], ["Mo", "1d", 0.5, 0.5, 0.5], ["Mo", "2h", 0.5, 0.5, 0.1041], ["Mo", "2h", 0.5, 0.5, 0.3025], ["O", "1c", 0.5, 0.5, 0], ["O", "2e", 0, 0.5, 0.5], ["O", "2h", 0.5, 0.5, 0.2074], ["O", "2h", 0.5, 0.5, 0.3982], ["O", "4i", 0, 0.5, 0.1077], ["O", "4i", 0, 0.5, 0.303]], "relaxed_in": "r²SCAN+U (U = 2.7 eV on Mo)", "starting_structure": "a guess, made by putting other elements into another crystal's structure, and relaxing or resizing it with learned potentials"}, "ground_state": {"method": "r²SCAN+U", "program": "dft", "energy_above_hull_meV_per_atom": 29}, "notes_on_the_results": {"notes": ["By their coarse meshes of k-points, the list's energies can be several meV off.", "The magnetic order is undecided, since a last start reached a state below the one that is given, and no other orders were tried there. Spins are parallel out to 3.94 Å, and opposed in all of the Mo1–Mo1 pairs at 4.05 Å and in all of the Mo2–Mo2 pairs at 4.05 Å. The pairs that O bridges at over 140° are Mo–O–Mo at 3.92 Å (180°) and 3.94 Å (180°), all parallel; and Mo–O–Mo at 4.05 Å (176 to 180°) and 4.13 Å (180°), all opposed.", "This is the lowest state, but for one that is told of below, found from 33 collinear starts. The list's distances and energies, per Mo, are from rougher runs with fewer k-points, on the structure relaxed from parallel spins. With the two compared states relaxed and with the full k-points, this state lies 118 meV per Mo below parallel spins. The list leaves out further states, from −90 up.", "Relaxed from bonds that are long and short in turn from ion to ion, which the starting structure's symmetry forbids, the crystal reaches a state with opposed spins that lies 56 meV per Mo below the state that is given. That shifts atoms by up to 0.09 Å, and the gain includes any tilts or other moves that come with it. So it would distort, and the values are the undistorted crystal's.", "The electrons with a U may settle in several states, and this is the lowest that a search found in this cell.", "The crystal comes out as a metal with its U, which suits insulators: a U favours moments, and an order of charges or orbitals that would open a gap can be missed."]}}